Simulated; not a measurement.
{"material": "amorphous Ge₃₃Ti₂₇Si₂₄Ta₁₆ oxide", "nominal_atomic_percent": {"Ge": 10.71, "O": 67.53, "Si": 7.79, "Ta": 5.19, "Ti": 8.77}, "how_its_cells_were_made": "The learned potential PET-MAD-S 1.6 cooled 6 melts of about 100 atoms (starting temperature 3200 to 4400 K) at 71 to 96 K/ps, with its pressure corrected to DFT's, to 45% of their starting temperature, and then to 300 K in a few ps. VASP, in r²SCAN+rVV10 without spin, then relaxed each glass's atoms and volume at 0 K. Springs kept the hot anions from pairing. So fast a quench leaves more disorder than a real glass has, and the composition may really crystallise or unmix.", "cell": "Number 6 of 6. One cell's values scatter about the glass's.", "atoms_in_the_cell": {"Ge": 11, "O": 69, "Si": 8, "Ta": 6, "Ti": 8}, "structure": {"method": "A learned potential's quench, last relaxed in r²SCAN+rVV10 by our DFT code.", "cubic_cell_side_angstrom": 11.372, "positions_angstrom": {"Ge": [[5.62, 3.18, 4.79], [1.76, 5.97, 9.09], [4.19, 7.08, 10.48], [3.53, 1.07, 9.58], [8.74, 2.61, 4.46], [7.43, 7.12, 3.47], [4.67, 7.64, 2.11], [11.29, 9.6, 2.13], [9.82, 3.85, 6.78], [9.34, 7.13, 1.03], [7.42, 5.28, 8.11]], "O": [[6.63, 5.98, 4.52], [10.71, 8.14, 1.39], [1.57, 5.98, 3.16], [6.91, 9.53, 9.83], [5.36, 10.34, 4.53], [2.48, 6.87, 10.4], [9.22, 10.26, 10.82], [4.63, 8.12, 0.44], [10.51, 2.35, 7.4], [4.71, 3.43, 3.33], [4.01, 9.93, 6.95], [5.05, 7.94, 5.54], [4.63, 8.11, 9.11], [2.53, 11.28, 5.12], [11.1, 3.99, 2.61], [7.41, 0.34, 3.53], [0.4, 0.18, 6.69], [4.84, 11.28, 9.33], [0.03, 1.68, 1.2], [6.22, 6.31, 7.41], [1.08, 10.53, 1.33], [0.31, 7.01, 8.9], [8.05, 8.01, 0.24], [7.08, 3.98, 0.45], [6.82, 4.16, 9.3], [3.34, 8.04, 3.23], [10.29, 9.11, 8.71], [6.52, 1.99, 10.25], [4.54, 2.87, 0.8], [10.44, 6.69, 4.19], [4.21, 5.94, 2.36], [8.7, 6.2, 8.88], [10.76, 7.71, 6.56], [8.67, 1.53, 0.5], [5.55, 1.46, 5.18], [8.11, 4.19, 6.92], [8.76, 1.42, 5.7], [9.73, 10.15, 5.88], [7.24, 3.34, 4.09], [7.24, 10.48, 0.99], [0.83, 1.95, 9.98], [5.15, 0.91, 2.59], [0.34, 1.72, 3.89], [4.06, 2.73, 9.5], [5.1, 4.2, 6.09], [2.76, 5.74, 7.7], [6.42, 9.69, 6.98], [1.85, 3.29, 7.64], [0.96, 4.85, 5.52], [9.39, 2.0, 2.91], [4.83, 5.46, 10.53], [9.79, 10.6, 2.29], [2.62, 0.63, 8.16], [8.33, 8.33, 4.36], [2.76, 1.82, 2.57], [9.61, 3.68, 9.83], [1.38, 9.11, 7.54], [0.22, 10.88, 10.13], [9.45, 0.16, 8.5], [8.48, 6.31, 2.32], [0.1, 9.25, 3.85], [9.91, 3.86, 5.0], [3.49, 5.85, 4.99], [6.25, 8.11, 2.63], [2.76, 2.82, 5.22], [2.84, 0.62, 11.09], [10.02, 5.98, 11.33], [10.8, 4.84, 7.78], [0.81, 4.69, 9.82]], "Si": [[0.03, 8.27, 7.92], [4.28, 2.27, 2.28], [10.17, 10.49, 9.53], [5.84, 0.4, 3.98], [5.19, 9.48, 5.88], [11.02, 2.39, 2.57], [3.08, 6.39, 3.51], [7.83, 9.53, 11.16]], "Ta": [[8.06, 2.91, 10.74], [2.09, 10.78, 6.88], [10.12, 8.51, 4.97], [5.33, 3.62, 10.62], [8.38, 0.3, 1.92], [5.49, 9.69, 8.64]], "Ti": [[0.09, 5.25, 3.95], [2.11, 1.51, 4.25], [1.01, 0.62, 0.0], [0.45, 3.1, 8.72], [10.2, 5.46, 9.6], [9.94, 0.42, 6.75], [2.5, 4.38, 6.28], [5.35, 6.14, 5.79]]}}, "density": {"method": "The volume that VASP's r²SCAN+rVV10 gave after the learned potential's quench.", "known_error": "It was 4% from the measured density (root mean square) in 45 oxide glasses and dense films.", "g_per_cm3": 4.06}, "thermal_conductivity": {"method": "Calculated by the harmonic theory of Allen and Feldman, in r²SCAN+rVV10 without spin, by our plane-wave PAW DFT code. That relaxed the cell's atoms again at its volume, to 0.003 eV/Å, and found its force constants by perturbation theory, at 500 eV and Γ. They were interpolated to 4×4×4 wavevectors, with the long-ranged forces of the Born charges. A mode's diffusivity sums its couplings to the others by the heat flux, and we gave that sum's delta function a Gaussian's standard deviation of 1.2 meV, which is four spacings of the lower half of the modes. The modes have Bose–Einstein statistics, and the structure is frozen at every temperature. Anharmonicity, the long free paths of sound waves, any electrons' heat and a film's interfaces are left out.", "known_error": "It usually reads low, and it failed its check on films. For about 55 bulk oxide glasses at room temperature, it gave a median 0.8 of the measured value, and 0.65 to 1.1 for eight in ten. About a quarter of those were measured as diffusivities, which we multiplied by our own heat capacities. For 19 oxide and nitride films the median was 0.8 too, but that range was 0.5 to 1.6, and it predicted the changes between one laboratory's films no better than assuming none. In–Zn and In–Ga–Zn oxides read 0.45 to 0.75, and no oxide of Hf or Zr could be checked. Other temperatures are nearly unchecked, and the cold values can be much lower still, as Si₃N₄'s was at 100 K.", "at_300_k_w_per_m_k": 0.64, "along_x_y_and_z_at_300_k_w_per_m_k": [0.612, 0.613, 0.695], "by_temperature_w_per_m_k": {"100 K": 0.354, "150 K": 0.467, "200 K": 0.543, "250 K": 0.598, "300 K": 0.64, "400 K": 0.698, "500 K": 0.734, "600 K": 0.758}}, "dielectric_response": {"method": "Perturbation theory in r²SCAN+rVV10 by our DFT code, on a shifted 2×2×2 mesh, with the ions' part from the harmonic modes at Γ. One soft mode can dominate that part in a cell.", "known_error": "These weren't themselves checked against measurements. In 356 oxide cells both constants were a median 2% above those of a method in VASP, whose static constant erred by about 25% against measured oxides. That one was 1.6 to 1.8 times too high for five of nine films with much La or Zr, and only 0.4 to 0.6 of the four highest measured constants, those of Nb₂O₅, SrTa₂O₆, LaLuO₃ and a bismuth borate.", "electronic_dielectric_constant": 3.21, "static_dielectric_constant": 9.1, "mean_born_charges_e": {"Ge": 3.59, "O": -1.98, "Si": 3.6, "Ta": 5.27, "Ti": 4.6}}, "run_times": ["r²SCAN+rVV10 relaxation, perturbation theory with a field and Allen–Feldman sums in our DFT code (102 atoms): 618 s on 16 vCPUs (AMD EPYC)."]}